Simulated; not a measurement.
{"formula": "ZnTe", "space_group": "P6_3mc", "property": "refractive index and optical absorption", "method": {"name": "r²SCAN+rVV10 by independent particles, moved to HSE06's gap, without excitons, local fields, phonons or spin–orbit coupling", "program": "dft", "known_error": "In our tests on 54 crystals with direct gaps over 1.2 eV, it missed the refractive index measured below the gap by 3% on average, while Abbe numbers were about a quarter too high, and absorption near the edge was often only half the measured."}, "notes": ["The onsets share the error of HSE06's gap. In our tests on 150 semiconductors to which it gave 1 to 4 eV, HSE06 missed the measured gap by 0.3 eV on average, and was up to about 1 eV too narrow in ionic ones.", "The remaining notes are on the crystal's structure and ground state.", "A crystal with this formula and space group has been made, but this one began from another, predicted structure, and needn't have the same arrangement of atoms.", "The gap in r²SCAN+rVV10 is typically 20 to 30% too narrow, by our tests.", "With spin–orbit coupling a gap in r²SCAN+rVV10 is usually too narrow, so it needn't be nearer the real one than the gap without."], "caution": "Some of these results are doubtful; see the notes after them.", "values": {"refractive_index_at_long_wavelengths": 2.72, "electronic_permittivity": 7.41, "refractive_index_at_589_nm": 2.99, "birefringence_at_long_wavelengths": 0.005, "birefringence_at_589_nm": 0.001, "abbe_number": null, "onset_of_direct_absorption_at_1_per_μm_eV": 2.37, "onset_above_band_gap_eV": 0.04, "onset_of_direct_absorption_at_10_per_μm_eV": 3.4, "direct_absorption_at_589_nm_per_μm": 0, "efficiency_of_an_ideal_solar_cell_0.5_μm_thick_by_direct_absorption_percent": 14.4}, "measured": ["Measured on ZnTe (zincblende, F-43m): electronic permittivity 7.3.", "Measured on ZnTe (F-43m): electronic permittivity 7.28 (300 K).", "Measured on ZnTe (F-43m): refractive index 2.71 (at 2060 nm, 298 K).", "Measured on ZnTe (cubic, F-43m): refractive index 2.99 (at 633 nm).", "Measured on ZnTe (zincblende, F-43m): refractive index 2.71 (single crystal, at 5100 nm, wedge exit angles)."], "structure": {"cell": {"a": 4.297, "c": 28.127}, "sites": [["Zn", "2a", 0, 0, 0], ["Zn", "2b", "1/3", "2/3", 0.1248], ["Zn", "2b", "1/3", "2/3", 0.3752], ["Zn", "2b", "1/3", "2/3", 0.7499], ["Te", "2a", 0, 0, 0.0936], ["Te", "2b", "1/3", "2/3", 0.2184], ["Te", "2b", "1/3", "2/3", 0.4687], ["Te", "2b", "1/3", "2/3", 0.8438]], "relaxed_in": "r²SCAN+rVV10", "starting_structure": "a guess, made by putting other elements into another crystal's structure, and relaxing or resizing it with learned potentials"}, "ground_state": {"method": "r²SCAN+rVV10", "program": "dft", "energy_above_hull_meV_per_atom": 0, "magnetic_order": "none"}, "notes_on_the_results": {"notes": ["Every transition is moved up by 0.48 eV, which makes the least direct gap 2.33 eV, as in HSE06. That is also its band gap.", "The transition across r²SCAN+rVV10's least direct gap, at Γ, is allowed: its Kane energy 2|p|²/m is 9.80 eV, as a mean over polarisations (15 across c and 0.00 along c). That is summed over the 2 transitions within about 0.03 eV of the lowest. Another strong transition lies only 0.03 eV higher, and isn't counted.", "The polarisations' onsets lie close together: their spread, from where one reaches 1 per μm to where all do, is 0.03 eV.", "Up to 9 eV, the mean ε₂, smoothed, has a peak of 19 at 5.3 eV.", "The mean index rises by 0.2582 from 656 to 486 nm, for an Abbe number of 7.7, which doesn't count, since the crystal absorbs at or near those wavelengths.", "Sunlight (AM1.5G) offers 8.5 mA/cm² above the band gap of 2.33 eV, of which a film 500 nm thick on a mirror, with no reflection at its front, absorbs 7.7. With only the radiative loss of a perfect absorber with that gap, a film's efficiency would be 14.4%.", "Spin–orbit coupling, which is left out, narrows the least direct gap by 0.31 eV, and may move the onsets by as much. The absorption at 589 nm could then be much stronger. A solar cell's efficiency could be far from this one."]}, "run_times": {"this_property": ["HSE06 single point with band energies (16 atoms, 27 k-points, bands at 2 k-points): 58 s on 16 vCPUs (AMD EPYC).", "r²SCAN+rVV10 single point with independent-particle optics, 2 runs (16 atoms, 49 k-points): 51 s (1 k-point for the optics, 30 empty bands) and 15 min (80 empty bands) on 4 vCPUs (AMD EPYC).", "Together these used 80 vCPU-minutes."]}}